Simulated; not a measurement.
{"formula": "K3TaSe4", "space_group": "Pnma", "property": "large polarons", "method": {"name": "r²SCAN+rVV10, by Fröhlich's model and Feynman's solution of it, from the band masses, the Born charges and the vibrations at Γ, with the response to a field in r²SCAN", "program": "dft", "known_error": "In our tests on six simple semiconductors and halides, the electrons' coupling lay within 20% of the value that follows from measurements in five (listed by Devreese, arXiv:cond-mat/0004497) and was half of it in CuCl (whose measured phonon we took from memory), and holes, edges of d or f bands and compounds of Pb, Bi or Po weren't tested."}, "notes": ["Spin–orbit coupling is left out. Where an edge is made of the levels of Ta or Se, other than s levels, it can change that carrier's mass severalfold, and the other values change with the mass.", "Masses are in electron masses, at the polar phonons' energy from each band edge, and α is the Fröhlich coupling. The model leaves out short-range forces, which can trap a carrier whatever its α.", "Here k is in the reciprocal vectors of the cell that is given.", "The remaining notes are on the crystal's structure and ground state.", "The gap in r²SCAN+rVV10 is typically 20 to 30% too narrow, by our tests."], "structure": {"cell": {"a": 9.59, "b": 11.022, "c": 9.652}, "sites": [["K", "4c", 0.1293, 0.25, 0.0883], ["K", "8d", 0.0563, 0.5455, 0.2915], ["Ta", "4c", 0.2116, 0.25, 0.5156], ["Se", "4c", 0.19, 0.25, 0.762], ["Se", "4c", 0.4824, 0.25, 0.0847], ["Se", "8d", 0.1663, 0.5706, 0.9475]], "relaxed_in": "r²SCAN+rVV10", "starting_structure": "a calculated one from the Materials Cloud three-dimensional crystals database, as copied in the data set Massive Atomic Diversity"}, "values": {"electron_frohlich_coupling": 6.76, "electron_polaron_binding_meV": null, "electron_polaron_mass_m_e": null, "hole_frohlich_coupling": 4.48, "hole_polaron_binding_meV": 77, "hole_polaron_mass_m_e": 5.0, "mean_longitudinal_polar_phonon_meV": 16}, "ground_state": {"method": "r²SCAN+rVV10", "program": "dft", "energy_above_hull_meV_per_atom": 0, "magnetic_order": "none"}, "notes_on_the_results": {"notes": ["ε∞ is 3.99 and ε₀ is 7.99, and 1/ε∞ − 1/ε₀, as a mean over directions, is 0.123. The longitudinal polar modes that screen most lie between 5 and 37 meV. One mean stands for them only roughly.", "Electrons, at Γ: the conductivity mass is 2.7, and α uses ⟨√m⟩² = 3.0. Summed over the polar modes, α is 6.76, and with a mean phonon of 15 meV the length √(ħ/2mω) is 9.1 Å. The polaron is bound by 120 meV, and its mass is 60. With the band's anisotropy, the coupling is taken to add to the polaron's mass as α = 7.55 would in a round band. By direction and band, the masses run from about 1.7 to 7.1 or more, so one mass stands for them only roughly. The polaron's binding and mass count as no value, since so strongly coupled a carrier may well trap itself and hop, which a large polaron's model doesn't describe.", "Holes, at Γ: the conductivity mass is 1.4, and α uses ⟨√m⟩² = 1.5. Summed over the polar modes, α is 4.48, and with a mean phonon of 16 meV the length √(ħ/2mω) is 12.8 Å. The polaron is bound by 76.7 meV, and its mass is 5.0. Another valley at the zone-boundary point k = (0, 0.5, 0.5), 0.12 eV further from the gap, is left out."]}, "run_times": {"this_property": ["r²SCAN+rVV10 finite-difference Γ-point phonons with their ground state (32 atoms, 3×3×3 k-mesh): 12 min on 16 vCPUs (Intel Xeon).", "r²SCAN DFPT permittivity and Born charges with their ground state (32 atoms, 3×3×3 k-mesh, further k-points of its own for the field's response): 58 s on 16 vCPUs (Intel Xeon).", "r²SCAN+rVV10 single point with band energies, 4 runs (32 atoms, 8 k-points): from 11 s (bands at 9 k-points) to 54 s (bands at 56 k-points) on 16 vCPUs (Intel Xeon), summing to 95 s.", "Together these used 3.8 vCPU-hours."]}}